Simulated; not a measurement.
{"material": "amorphous SiO₂/largely crystalline HfO₂ with an oxide layer of 75% P and 25% Li", "family": "dipole layers between amorphous silica and largely crystalline hafnia", "design": {"dopant": "Li", "codopant": "P", "share": 75}, "added_cations_1e14_per_cm2": {"Li": 1.81, "P": 5.44}, "method": "Learned potentials made this structure. NEP89 quenched the two films, and PET-MAD relaxed them, and then, with every mass set to 25 u, melted the middle of the stack at 5000 K, held it at 3200 K for 4.5 ps, cooled it to 1400 K in 9 ps and then to 100 K, and relaxed it. r²SCAN at 500 eV (PAW, Γ point, dipole correction) then relaxed it for up to 12 steps, towards 0.12 eV/Å. Atoms tagged 0 stayed where the potentials put them, and those tagged 2 moved as one body. The undoped stacks' and crystalline oxides' values were calculated beforehand in the DFT code, with the same PAW files. A threshold shift is the vacuum step of a blank, which is the same stack with a layer of HfO₂, less this stack's. In trials with P alone, no chain of bonds joined the silica to the hafnia in 3 of 16 cells. The shift of such a cell is that of two separate faces with the oxide between them, and not of a bonded gate stack.", "check_against_measurements": "This method missed its check: for six elements, differences between mean shifts were 0.32 V off, where 0.25 was allowed and predicting no change gives 0.44. That supports a large change's direction, and not its size. The other quantities are unchecked. No measured shift was compared for Li. No measured shift was compared for P.", "limits": "There is no silicon channel, gate metal or fixed charge, and the layer was put at the interface by hand. The potentials have no explicit long-range electrostatics. PET-MAD's energies favour large dipoles more than r²SCAN's do, so it probably exaggerates differences between layers. The slab's free faces can set its gap. The melt's height is fixed by an assumed volume for each oxide, which the added thickness mostly repeats.", "note": "This is one small glass. Its step scatters from glass to glass by 0.6 to 1.2 V, depending on the layer, so only the mean of many is a prediction. A state's shares are as the DFT code divides it among the atoms, and another division would give other shares.", "zero_of_the_shifts": "The blank only adds HfO₂ to HfO₂, which should shift nothing, yet its vacuum step lies 0.26 ± 0.05 V from that of the stack with no layer, for an unknown cause. So the zero of these shifts is unsure by about that much, and those from the blank were mostly more negative than the measured ones.", "threshold_shift_of_all_cells_V": {"mean": -0.681, "standard_error": 0.123, "cells": 127, "mean_from_the_stack_with_no_layer": -0.417}, "r2SCAN": {"vacuum_step_hafnia_less_silica_eV": -0.233, "slab_gap_eV": 3.914, "highest_filled_state_shares": {"O": 0.95, "Si": 0.0, "Hf": 0.02, "P": 0.02, "Li": 0.01}, "lowest_empty_state_shares": {"O": 0.38, "Si": 0.0, "Hf": 0.62, "P": 0.0, "Li": 0.0}, "threshold_shift_V": -0.651, "largest_force_left_eV_per_angstrom": 0.115, "dopants": {"Li": {"effective_coordination_number": 2.37, "oxygen_bond_angstrom": 1.889, "share_of_its_oxygens_on_Si": 0.67, "share_of_its_oxygens_on_Hf": 0.0}, "P": {"effective_coordination_number": 3.93, "oxygen_bond_angstrom": 1.534, "share_of_its_oxygens_on_Si": 0.09, "share_of_its_oxygens_on_Hf": 0.78}}, "Si_O_Si_bridges": 46, "oxygens_on_one_Si": 4, "O_O_bonds": 0}, "structure_from_the_learned_potentials": {"cell_angstrom": [10.5, 10.5, 30.0], "elements": "O Si O O O O Si O O O Si O O Si O O Si Si Si O O Si O O O Si Si O Si O O O Si O O Si Si O O Si O Si O Si O O O O Si Si O O Si O O Si O O Si O O O O O O O Si O O O Si O O O Hf O O O O O Hf O O Hf O O Hf O O O Hf O O O Hf O O O Hf O Hf O O O O O O O O O O O Hf O O Hf Hf Hf O O Hf O O Hf Hf Hf Hf Hf Hf Hf O O O Hf Hf Hf O O O O O O Hf O P O P O P P O O O Li O O O O O O O Li O O O P P O", "tags": "010010001011001101110100101100110100100110001000000100100001011101101111112212221112112212212112212111222112122222112122222121222111111121111212111111111111111111111111", "positions_angstrom": [[7.891, 5.193, 6.538], [9.17, 2.06, 10.899], [6.822, 0.282, 8.268], [1.609, 0.13, 8.219], [2.332, 1.426, 10.227], [0.536, 1.276, 6.097], [8.693, 3.921, 7.203], [8.406, 7.182, 8.24], [4.328, 9.372, 12.456], [0.491, 7.145, 8.132], [8.796, 4.897, 10.251], [7.861, 1.738, 10.032], [2.058, 3.404, 5.589], [9.74, 7.282, 9.178], [9.154, 3.664, 11.247], [6.731, 8.416, 10.024], [4.563, 2.6, 8.477], [4.18, 7.877, 11.891], [1.806, 6.4, 11.721], [7.484, 5.746, 10.668], [5.439, 8.671, 7.972], [0.019, 8.935, 11.39], [3.94, 5.146, 5.45], [1.858, 6.798, 5.859], [2.446, 5.895, 10.267], [4.308, 0.776, 6.148], [6.342, 6.876, 10.507], [8.981, 1.281, 12.319], [6.03, 9.64, 9.122], [7.02, 7.79, 6.065], [6.733, 0.019, 12.154], [4.366, 1.414, 12.072], [7.302, 1.797, 8.534], [9.813, 8.684, 9.908], [4.41, 7.724, 5.704], [0.564, 7.515, 6.536], [8.224, 10.366, 12.81], [9.622, 7.086, 5.908], [4.414, 2.258, 5.4], [3.356, 2.267, 11.15], [1.147, 9.994, 11.34], [1.221, 1.483, 9.021], [6.127, 2.892, 8.575], [3.434, 6.524, 6.186], [7.542, 3.411, 14.388], [3.928, 3.719, 7.522], [5.436, 10.142, 5.791], [4.317, 1.161, 7.74], [8.194, 6.815, 6.659], [3.628, 3.622, 5.934], [8.135, 2.38, 7.25], [3.074, 6.955, 12.598], [0.884, 2.815, 6.518], [3.536, 6.479, 7.796], [10.338, 1.678, 9.825], [1.424, 10.497, 6.597], [8.848, 4.271, 8.763], [2.868, 0.084, 5.86], [5.616, 8.594, 6.355], [0.662, 7.49, 11.816], [0.703, 9.109, 6.278], [5.62, 7.138, 11.949], [9.934, 6.027, 10.18], [5.05, 10.428, 10.141], [10.112, 3.799, 6.429], [4.132, 3.032, 9.979], [3.667, 6.594, 9.401], [1.507, 2.741, 8.034], [5.204, 6.112, 9.616], [9.175, 9.184, 12.287], [5.194, 0.067, 11.777], [3.686, 8.047, 10.27], [2.749, 2.096, 15.8], [2.196, 8.675, 20.014], [10.182, 0.714, 23.071], [8.434, 10.098, 22.784], [9.955, 3.343, 20.905], [6.682, 9.776, 24.596], [8.433, 7.374, 22.592], [8.43, 2.124, 22.585], [4.929, 1.854, 20.475], [9.611, 8.217, 16.606], [8.667, 7.357, 18.823], [4.931, 8.628, 24.173], [10.147, 6.965, 20.95], [9.483, 5.752, 17.225], [1.431, 8.63, 24.177], [1.43, 4.851, 22.786], [0.281, 10.408, 18.373], [4.931, 10.099, 22.781], [8.431, 3.375, 24.171], [6.775, 1.09, 20.993], [8.432, 4.849, 22.784], [3.455, 3.507, 20.983], [8.813, 8.602, 20.706], [3.182, 2.083, 24.54], [3.186, 7.334, 24.549], [6.855, 8.687, 20.822], [6.681, 5.963, 23.075], [6.327, 6.087, 21.023], [1.459, 10.491, 20.07], [2.688, 3.284, 12.219], [4.929, 4.85, 22.785], [6.678, 7.335, 24.544], [6.68, 2.083, 24.538], [3.295, 0.671, 20.94], [0.674, 7.326, 18.304], [4.928, 7.375, 22.589], [5.366, 6.287, 18.826], [4.929, 2.124, 22.584], [10.178, 2.082, 24.543], [1.431, 10.1, 22.784], [3.181, 0.714, 23.069], [1.428, 7.377, 22.594], [4.783, 9.01, 18.896], [8.113, 2.728, 20.524], [8.433, 8.627, 24.175], [7.127, 5.991, 17.866], [3.18, 9.776, 24.597], [1.428, 2.127, 22.587], [4.93, 3.375, 24.17], [10.183, 9.774, 24.6], [10.179, 7.332, 24.553], [1.445, 6.864, 20.152], [10.181, 5.965, 23.078], [1.45, 3.371, 20.664], [1.43, 3.377, 24.172], [6.683, 0.712, 23.069], [3.18, 5.965, 23.077], [9.889, 3.858, 18.082], [3.375, 6.226, 20.856], [1.501, 1.952, 19.407], [9.144, 1.82, 18.871], [7.837, 9.206, 16.124], [4.858, 4.795, 20.241], [5.242, 7.735, 20.469], [6.68, 4.523, 24.598], [6.28, 3.51, 20.805], [7.972, 10.066, 14.356], [8.184, 4.336, 19.034], [7.112, 7.396, 16.553], [10.18, 4.522, 24.6], [4.436, 2.287, 17.114], [3.179, 4.523, 24.6], [5.045, 10.146, 17.932], [3.804, 0.261, 17.258], [9.322, 0.355, 18.308], [8.431, 9.92, 19.121], [2.272, 3.536, 15.97], [9.792, 7.2, 17.716], [0.902, 3.699, 16.591], [1.142, 5.126, 12.5], [4.687, 3.245, 18.843], [9.136, 2.845, 13.726], [8.651, 3.153, 16.599], [1.039, 4.877, 19.377], [2.263, 4.244, 14.506], [10.202, 10.223, 21.033], [6.69, 4.679, 16.464], [6.195, 2.322, 16.208], [5.55, 0.923, 18.68], [2.564, 9.857, 10.254], [3.431, 4.17, 16.73], [8.816, 0.338, 16.876], [6.07, 9.811, 16.86], [1.566, 3.798, 13.17], [7.307, 3.386, 15.858], [0.459, 2.868, 13.386]]}, "structure_after_r2SCAN": {"cell_angstrom": [10.5, 10.5, 30.0], "elements": "O Si O O O O Si O O O Si O O Si O O Si Si Si O O Si O O O Si Si O Si O O O Si O O Si Si O O Si O Si O Si O O O O Si Si O O Si O O Si O O Si O O O O O O O Si O O O Si O O O Hf O O O O O Hf O O Hf O O Hf O O O Hf O O O Hf O O O Hf O Hf O O O O O O O O O O O Hf O O Hf Hf Hf O O Hf O O Hf Hf Hf Hf Hf Hf Hf O O O Hf Hf Hf O O O O O O Hf O P O P O P P O O O Li O O O O O O O Li O O O P P O", "tags": "010010001011001101110100101100110100100110001000000100100001011101101111112212221112112212212112212111222112122222112122222121222111111121111212111111111111111111111111", "positions_angstrom": [[7.891, 5.193, 6.538], [9.189, 2.098, 10.854], [6.822, 0.282, 8.268], [1.609, 0.13, 8.219], [2.314, 1.462, 10.252], [0.536, 1.276, 6.097], [8.693, 3.921, 7.203], [8.406, 7.182, 8.24], [4.361, 9.386, 12.451], [0.491, 7.145, 8.132], [8.811, 4.911, 10.247], [7.854, 1.758, 10.033], [2.058, 3.404, 5.589], [9.74, 7.282, 9.178], [9.204, 3.685, 11.221], [6.74, 8.422, 10.018], [4.563, 2.6, 8.477], [4.198, 7.892, 11.891], [1.799, 6.434, 11.715], [7.497, 5.758, 10.655], [5.439, 8.671, 7.972], [-0.021, 8.953, 11.387], [3.94, 5.146, 5.45], [1.858, 6.798, 5.859], [2.441, 5.932, 10.258], [4.308, 0.776, 6.148], [6.35, 6.882, 10.505], [9.079, 1.329, 12.269], [6.03, 9.64, 9.122], [7.02, 7.79, 6.065], [6.761, 0.073, 12.262], [4.374, 1.428, 12.079], [7.302, 1.797, 8.534], [9.783, 8.685, 9.904], [4.41, 7.724, 5.704], [0.564, 7.515, 6.536], [8.302, 10.469, 12.817], [9.622, 7.086, 5.908], [4.414, 2.258, 5.4], [3.368, 2.295, 11.161], [1.083, 10.034, 11.313], [1.221, 1.483, 9.021], [6.127, 2.892, 8.575], [3.434, 6.524, 6.186], [8.156, 3.928, 14.445], [3.928, 3.719, 7.522], [5.436, 10.142, 5.791], [4.317, 1.161, 7.74], [8.194, 6.815, 6.659], [3.628, 3.622, 5.934], [8.135, 2.38, 7.25], [3.062, 7.001, 12.582], [0.884, 2.815, 6.518], [3.536, 6.479, 7.796], [10.312, 1.684, 9.754], [1.424, 10.497, 6.597], [8.848, 4.271, 8.763], [2.868, 0.084, 5.86], [5.616, 8.594, 6.355], [0.648, 7.519, 11.801], [0.703, 9.109, 6.278], [5.623, 7.134, 11.939], [9.953, 6.031, 10.171], [5.107, 10.454, 10.17], [10.112, 3.799, 6.429], [4.141, 3.031, 9.972], [3.675, 6.61, 9.402], [1.507, 2.741, 8.034], [5.211, 6.124, 9.605], [9.13, 9.203, 12.279], [5.234, 0.094, 11.813], [3.709, 8.07, 10.262], [3.223, 2.623, 15.915], [2.823, 9.469, 19.994], [10.815, 1.535, 23.061], [9.067, 10.918, 22.774], [10.566, 4.106, 20.659], [7.315, 10.596, 24.586], [9.066, 8.195, 22.582], [9.062, 2.945, 22.575], [5.52, 2.636, 20.471], [10.216, 8.871, 16.622], [9.288, 8.012, 18.855], [5.564, 9.449, 24.163], [10.787, 7.714, 20.956], [10.168, 6.422, 17.29], [2.064, 9.451, 24.167], [2.063, 5.672, 22.777], [0.932, 11.176, 18.31], [5.564, 10.92, 22.772], [9.064, 4.196, 24.161], [7.386, 1.856, 20.978], [9.065, 5.67, 22.775], [4.085, 4.293, 21.012], [9.447, 9.334, 20.646], [3.815, 2.904, 24.53], [3.819, 8.155, 24.539], [7.504, 9.468, 20.798], [7.314, 6.784, 23.066], [6.973, 6.864, 21.012], [2.07, 11.259, 20.014], [2.788, 3.385, 12.197], [5.562, 5.671, 22.775], [7.311, 8.156, 24.534], [7.313, 2.904, 24.528], [3.88, 1.485, 20.933], [1.288, 8.098, 18.347], [5.56, 8.196, 22.579], [5.989, 7.007, 18.822], [5.562, 2.945, 22.575], [10.811, 2.903, 24.534], [2.064, 10.92, 22.774], [3.814, 1.535, 23.06], [2.061, 8.198, 22.584], [5.379, 9.748, 18.937], [8.684, 3.456, 20.493], [9.066, 9.448, 24.165], [7.744, 6.647, 17.895], [3.813, 10.597, 24.587], [2.061, 2.948, 22.577], [5.563, 4.196, 24.16], [10.816, 10.595, 24.59], [10.812, 8.153, 24.543], [2.092, 7.645, 20.168], [10.814, 6.786, 23.068], [2.104, 4.129, 20.665], [2.062, 4.198, 24.163], [7.316, 1.533, 23.059], [3.813, 6.786, 23.067], [10.53, 4.54, 18.22], [4.029, 7.039, 20.868], [2.121, 2.755, 19.356], [9.718, 2.477, 18.861], [8.422, 9.868, 16.259], [5.467, 5.571, 20.242], [5.889, 8.498, 20.479], [7.313, 5.344, 24.588], [6.874, 4.275, 20.771], [8.275, 10.447, 14.395], [8.734, 5.027, 19.021], [7.688, 8.097, 16.635], [10.813, 5.343, 24.591], [4.995, 2.996, 17.13], [3.812, 5.344, 24.59], [5.631, 10.88, 17.975], [4.375, 0.949, 17.31], [9.962, 1.074, 18.199], [9.081, 10.542, 18.918], [2.762, 4.067, 15.953], [10.421, 7.879, 17.748], [1.475, 4.333, 16.686], [1.157, 5.143, 12.478], [5.213, 4.013, 18.822], [9.425, 2.737, 13.915], [9.265, 3.859, 16.684], [1.755, 5.669, 19.42], [2.546, 4.54, 14.403], [10.813, 10.956, 20.971], [7.344, 5.402, 16.411], [6.79, 3.042, 16.326], [6.115, 1.672, 18.708], [2.557, 9.876, 10.327], [3.994, 4.802, 16.483], [9.504, 1.087, 16.749], [6.668, 10.562, 16.92], [1.732, 3.911, 13.222], [7.944, 4.056, 15.917], [0.728, 2.92, 13.593]]}, "run_times": ["melt and quench of 2 cells with the learned potential PET-MAD, 64 runs (168 atoms): 2,181 to 4,657 s each on 4 vCPUs (AMD EPYC, Intel Xeon).", "r²SCAN relaxation, 128 runs (168 atoms): 106 to 568 s each on 16 vCPUs (AMD EPYC, Intel Xeon).", "HSE06 single point, 4 runs (168 atoms): 390 to 736 s each on 16 vCPUs (AMD EPYC, Intel Xeon)."]}